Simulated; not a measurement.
{"formula": "Cs2AgVS4", "space_group": "Fddd", "property": "the band gap in LAK, TASK, mTASK or HLE17, semilocal stand-ins for a hybrid", "method": {"name": "a meta-GGA made for gaps, starting from the crystal as relaxed in r²SCAN+rVV10", "program": "VASP 6.6.1", "settings": {"functional": "TASK"}, "run_in": "TASK", "in_general": "Each meta-GGA is self-consistent on the ground state's structure and magnetic order, without spin–orbit coupling. In our tests against measured gaps, mean errors for s–p semiconductors and wide-gap insulators were: TASK +0.1 and −0.5 eV, mTASK +0.4 and +0.5, LAK −0.2 and −2.4, HLE17 −0.3 and −1.7, and r²SCAN −0.6 and −2.5. All were low for oxides with empty d shells, and TASK averaged −0.7 in oxides and fluorides. VASP gives the levels, and our own scripts find the band edges. Any check in GPAW calls Libxc through a wrapper of our own for LAK and HLE17, and makes some of its PAW files afresh."}, "structure": {"origin_choice": 2, "cell": {"a": 5.812, "b": 13.916, "c": 23.981}, "sites": [["Cs", "16g", 0.125, 0.125, 0.4448], ["Ag", "8a", 0.125, 0.125, 0.125], ["V", "8b", 0.125, 0.125, 0.625], ["S", "32h", 0.0799, 0.2823, 0.9283]], "relaxed_in": "r²SCAN+rVV10", "starting_structure": "a measured one from the Crystallography Open Database"}, "values": {"band_gap_in_TASK_in_eV": 1.81, "excess_of_the_least_direct_gap_over_the_band_gap_in_TASK_in_eV": 0.16}, "notes_on_the_results": {"notes": ["Band gap in TASK, by VASP, on the structure that r²SCAN+rVV10 gave: 1.81 eV, indirect, from a point near k = (0.52, 0, 0.05) to Γ. The least direct gap is 1.97 eV, at a point near k = (0.51, 0, 0.05). Here k is in the reciprocal axes of the conventional cell.", "Band gap in r²SCAN+rVV10 itself, by our DFT code in the ground state: 1.61 eV, indirect, from a point near k = (0.52, 0, 0.05) to Γ."]}, "run_times": {"this_calculation": ["VASP, TASK ground state and band-edge search (16 atoms, 20 k-points): 20 min on 16 vCPUs (AMD EPYC)."]}}